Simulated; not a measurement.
{"formula": "Na2TiF6", "space_group": "P321", "property": "point defect", "of": {"defect": "F vacancy", "site": ["F", "6g", 0.1407, 0.5904, 0.7108]}, "method": {"name": "r²SCAN supercell at one k-point, searched from several starting structures in PBEsol, corrected for its size, and set against HSE06's band edges", "program": "VASP 6.6.1, with our DFT code for the band edges and the permittivity, and pydefect 0.10.1 for the correction", "known_error": "Seven anion vacancies' levels were 0.6 eV from measured ones on average; formation energies were 0.5 eV off for Schottky and Frenkel pairs, nearly all in halides, and a like calculation of neutral oxygen vacancies was 0.8 eV off."}, "notes": ["The remaining notes are on the crystal's structure and ground state.", "The gap of a halide in r²SCAN is typically 25 to 35% too narrow, by our tests."], "caution": "Some of these results are doubtful; see the notes after them.", "values": {"stable_charges": null, "transition_levels": null, "formation_energy_with_fermi_level_at_valence_band_top_eV": null, "formation_energy_with_fermi_level_in_mid_gap_eV": null}, "structure": {"cell": {"a": 9.163, "c": 5.076}, "sites": [["Na", "3e", 0.3724, 0, 0], ["Na", "3f", 0.708, 0, 0.5], ["Ti", "1a", 0, 0, 0], ["Ti", "2d", "1/3", "2/3", 0.5001], ["F", "6g", 0.0837, 0.1933, 0.7898], ["F", "6g", 0.1407, 0.5904, 0.7108], ["F", "6g", 0.2252, 0.4728, 0.2897]], "relaxed_in": "r²SCAN", "starting_structure": "a calculated one from the Materials Project"}, "ground_state": {"method": "r²SCAN", "program": "our DFT code", "energy_above_hull_meV_per_atom": 0, "magnetic_order": "none"}, "notes_on_the_results": {"notes": ["Charges from +1 to −1 were calculated, in a supercell of 81 atoms whose images lie 10.5 Å apart. There, at one mean-value k-point, away from Γ, VASP relaxed eight defect structures with PBEsol, and then, with r²SCAN, the best at each charge that the defect held. A relaxation stops, often at its first step in the second functional, once it is predicted to gain under 4 meV more in the first or 8 meV in the second, and that gain is counted. One that runs out of steps may have up to 50 meV left. The size correction (after Kumagai and Oba) uses a static permittivity of 5.7 to 5.8 by axis. Of three sites it is on the one that is lowest at a charge of +1, by 0.04 and 0.14 eV in PBEsol. Its other charges were started only there, and on another site its levels may differ.", "The band edges are HSE06's, by our DFT code, 7.2 eV apart. Aligned by the mean electrostatic potential, HSE06's valence-band top lies 1.06 eV below r²SCAN's, and its conduction-band bottom 0.66 eV above r²SCAN's, whose gap is 5.49 eV with the supercell's settings. Unless it is said below, a deep level stays put while those edges move, so its depth changes by that edge's shift.", "The defect's levels aren't settled, since at a charge of 0 and −1 a run didn't finish or didn't settle.", "The study goes on without counting those runs of the defect, so none of the numbers below is settled. That leaves no calculated state at a charge of −1, though one there may be stable. It may lie far lower, so any formation energy below may be far too high, and any charge beyond those that were calculated is a guess. As the Fermi level rises through the gap, the defect's charge goes from +1 to 0. (+1/0) lies 4.42 eV above the valence-band top and 2.80 eV below the conduction-band bottom: its electron traps itself on a single Ti (one with 5 F neighbours). That comes from the closed shell's own orbital, counted from the band edge, which avoids the self-interaction that spreads such a carrier. This level moves with that edge, so HSE06's shift is no part of its depth.", "At a charge of +1, its nearest Ti (at first 1.87 Å away) moves about 0.4 Å outwards, and its nearest Na (at first 2.29 Å away) moves about 0.35 Å outwards. At a charge of 0 the defect has the trapped electron. 88% of its orbital is on one Ti. The Ti's 5 bonds to F, of 1.78 to 1.85 Å, lengthen by between 0.05 and 0.12 Å.", "Formation energy, not settled: −1.29 eV with the Fermi level in mid-gap (−4.90 eV at the valence-band top and −0.49 eV at the conduction-band bottom), under the conditions of growth that favour the defect most, with a chemical potential, counted from the element at 0 K, of −4.34 eV for F, in equilibrium with solid Na₃TiF₆ from the Materials Project and solid NaTiF₄ from the Materials Project. Under the conditions that favour it least, it costs 3.25 eV more. Where the energy is below zero, the defect would form until it had moved the Fermi level.", "At a charge of 0 the defect can capture a hole from the valence-band top, which frees 4.42 eV. Its luminescence isn't settled, since its levels aren't, so these numbers are only for information. The atoms then move, by 3.4 amu^½ Å in mass-weighted distance, and give 1.54 eV to phonons, so the emission peaks at 2.87 eV. Of that relaxation, 0.56 eV is the correction for the cell's size, mostly for the ions' polarisation beyond it. The motion and its forces are only those within the cell. By the forces that set off that motion, the phonons' mean energy is 60 meV, and so the Huang–Rhys factor is 26. That makes the band 0.71 eV wide at half its height in the cold, and 0.79 eV at 300 K. The two states' parabolas cross 1.3 eV up, which is the classical barrier to capture without light. Any error in HSE06's gap passes into these energies.", "At a charge of 0 and −1 at least one starting structure didn't settle, or rearranged the whole cell, and is left out."]}, "run_times": {"this_property": ["Our DFT code, r²SCAN single point (27 atoms, 36 k-points): 13 s on 4 vCPUs (AMD EPYC).", "Our DFT code, HSE06 single point with band energies (27 atoms, 16 k-points, bands at 2 k-points): 63 s on 16 vCPUs (AMD EPYC).", "Our DFT code, r²SCAN single point with band energies (27 atoms, 72 k-points, bands at 4 k-points): 18 s on 4 vCPUs (AMD EPYC).", "Our DFT code, r²SCAN DFPT Γ-point phonons, permittivity and Born charges with their ground state (27 atoms, 36 k-points, further k-points of its own for the field's response): 71 s on 16 vCPUs (AMD EPYC).", "pydefect, finite-size charge corrections, 8 runs: 2 to 4 s each on 4 vCPUs, summing to 23 s.", "Its runs, timed or not, include those on the perfect crystal, and any on an element, but not those behind its hull of competing phases."]}}